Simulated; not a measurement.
{"material": "amorphous SiO₂/largely crystalline HfO₂ with an oxide layer of 75% Cs and 25% Pb", "family": "dipole layers between amorphous silica and largely crystalline hafnia", "design": {"dopant": "Cs", "codopant": "Pb", "share": 25}, "added_cations_1e14_per_cm2": {"Cs": 5.44, "Pb": 1.81}, "method": "Learned potentials made this structure. NEP89 quenched the two films, and PET-MAD relaxed them, and then, with every mass set to 25 u, melted the middle of the stack at 5000 K, held it at 3200 K for 4.5 ps, cooled it to 1400 K in 9 ps and then to 100 K, and relaxed it. r²SCAN at 500 eV (PAW, Γ point, dipole correction) then relaxed it for up to 12 steps, towards 0.12 eV/Å. Atoms tagged 0 stayed where the potentials put them, and those tagged 2 moved as one body. The undoped stacks' and crystalline oxides' values were calculated beforehand in the DFT code, with the same PAW files. A threshold shift is the vacuum step of a blank, which is the same stack with a layer of HfO₂, less this stack's.", "check_against_measurements": "This method missed its check: for six elements, differences between mean shifts were 0.32 V off, where 0.25 was allowed and predicting no change gives 0.44. That supports a large change's direction, and not its size. The other quantities are unchecked. No measured shift was compared for Cs. No measured shift was compared for Pb.", "limits": "There is no silicon channel, gate metal or fixed charge, and the layer was put at the interface by hand. The potentials have no explicit long-range electrostatics. PET-MAD's energies favour large dipoles more than r²SCAN's do, so it probably exaggerates differences between layers. The slab's free faces can set its gap. The melt's height is fixed by an assumed volume for each oxide, which the added thickness mostly repeats.", "note": "This is one small glass. Its step scatters from glass to glass by 0.6 to 1.2 V, depending on the layer, so only the mean of many is a prediction. A state's shares are as the DFT code divides it among the atoms, and another division would give other shares.", "zero_of_the_shifts": "The blank only adds HfO₂ to HfO₂, which should shift nothing, yet its vacuum step lies 0.26 ± 0.05 V from that of the stack with no layer, for an unknown cause. So the zero of these shifts is unsure by about that much, and those from the blank were mostly more negative than the measured ones.", "threshold_shift_of_all_cells_V": {"mean": -2.036, "standard_error": 0.105, "cells": 127, "mean_from_the_stack_with_no_layer": -1.767}, "r2SCAN": {"vacuum_step_hafnia_less_silica_eV": 0.267, "slab_gap_eV": 3.387, "highest_filled_state_shares": {"Si": 0.0, "O": 0.83, "Hf": 0.04, "Pb": 0.12, "Cs": 0.01}, "lowest_empty_state_shares": {"Si": 0.02, "O": 0.38, "Hf": 0.06, "Pb": 0.33, "Cs": 0.2}, "threshold_shift_V": -1.685, "largest_force_left_eV_per_angstrom": 0.057, "dopants": {"Cs": {"effective_coordination_number": 5.76, "oxygen_bond_angstrom": 3.108, "share_of_its_oxygens_on_Si": 0.61, "share_of_its_oxygens_on_Hf": 0.39}, "Pb": {"effective_coordination_number": 3.37, "oxygen_bond_angstrom": 2.28, "share_of_its_oxygens_on_Si": 0.14, "share_of_its_oxygens_on_Hf": 0.86}}, "Si_O_Si_bridges": 46, "oxygens_on_one_Si": 4, "O_O_bonds": 0}, "structure_from_the_learned_potentials": {"cell_angstrom": [10.5, 10.5, 30.0], "elements": "Si O O Si Si Si Si O O Si Si O Si O O O O O O Si O O Si O O O O Si O Si O Si O O O O O O Si O O O Si O Si O Si Si O Si O Si Si O O Si O O O O O O O Si O Si O O O O O O O O O Hf Hf Hf O O O Hf O Hf O Hf O Hf Hf Hf O O O Hf O O Hf Hf O O Hf Hf O O O Hf O O Hf O O Hf O O O O O Hf Hf O O Hf O O Hf O O Hf Hf O O O O O O O O O O O Hf O O O Pb Cs O Cs O Cs O Cs Cs O Pb O Cs", "tags": "0001100000110101011101100110010111110111010011111000110111100100101010101212122222122221221121121121212111221112112121221122122221112112112111221111111111111", "positions_angstrom": [[0.76, 0.581, 5.766], [4.452, 4.374, 7.932], [8.65, 3.185, 6.655], [4.367, 2.648, 10.9], [9.687, 4.859, 10.352], [4.683, 7.5, 6.465], [5.706, 1.906, 5.858], [0.191, 9.733, 6.472], [2.17, 0.05, 5.113], [8.631, 1.666, 6.066], [6.094, 7.058, 10.372], [4.487, 7.12, 10.146], [9.533, 9.768, 7.615], [8.424, 3.391, 15.46], [4.379, 6.017, 5.852], [0.375, 4.253, 11.282], [1.183, 1.844, 6.691], [1.722, 0.212, 10.996], [9.796, 4.63, 13.58], [8.335, 0.733, 12.396], [5.341, 3.475, 5.594], [5.66, 10.1, 9.212], [6.843, 4.431, 11.767], [3.704, 10.429, 7.368], [3.813, 7.754, 7.821], [4.37, 9.949, 11.473], [10.013, 6.466, 10.188], [9.352, 4.511, 7.259], [2.787, 3.875, 5.955], [0.739, 4.888, 12.786], [4.206, 8.718, 5.475], [8.52, 3.638, 13.877], [10.315, 9.998, 9.055], [7.134, 4.422, 13.373], [8.424, 2.302, 12.937], [6.894, 0.518, 11.507], [7.197, 1.58, 5.315], [6.496, 8.452, 11.081], [3.195, 4.355, 8.974], [6.158, 5.868, 11.464], [8.646, 0.603, 7.308], [3.618, 4.027, 10.486], [1.56, 3.396, 6.902], [2.054, 3.38, 8.448], [3.18, 7.212, 9.206], [1.989, 4.535, 13.651], [0.625, 7.353, 10.961], [3.02, 0.262, 12.059], [1.975, 7.845, 10.117], [7.62, 7.162, 7.614], [9.89, 1.242, 5.073], [4.726, 0.668, 8.398], [5.873, 9.942, 10.836], [3.632, 1.829, 12.085], [8.622, 8.436, 7.611], [0.19, 10.221, 10.636], [7.033, 6.787, 9.092], [4.235, 1.68, 9.589], [5.843, 3.193, 11.375], [9.582, 4.357, 8.855], [0.354, 4.46, 6.623], [10.485, 8.771, 11.374], [4.675, 0.869, 5.138], [4.265, 4.461, 6.307], [9.578, 0.663, 11.327], [3.661, 10.243, 5.743], [2.499, 5.794, 8.909], [8.454, 5.859, 7.03], [0.931, 6.543, 12.351], [5.608, 1.663, 7.475], [8.244, 4.474, 10.982], [6.298, 7.531, 6.727], [2.299, 5.109, 20.862], [6.504, 1.571, 24.925], [7.514, 8.579, 20.827], [5.066, 1.57, 23.399], [6.035, 1.617, 19.712], [10.321, 5.066, 23.395], [6.178, 10.319, 23.112], [8.949, 5.064, 24.863], [3.652, 6.826, 22.92], [10.316, 1.57, 23.396], [0.438, 4.866, 17.381], [5.064, 8.571, 23.405], [3.65, 10.323, 22.917], [7.651, 10.318, 24.497], [8.91, 3.31, 22.912], [3.363, 6.893, 20.707], [7.654, 6.818, 24.498], [7.655, 3.315, 24.495], [10.464, 8.727, 17.448], [1.949, 6.866, 19.052], [3.693, 8.575, 24.877], [0.775, 5.143, 19.381], [7.492, 1.61, 21.143], [8.904, 6.82, 22.913], [3.401, 10.246, 20.758], [8.608, 10.343, 20.829], [1.252, 8.57, 24.924], [10.056, 4.968, 21.154], [2.401, 6.82, 24.502], [8.652, 3.314, 20.787], [6.187, 3.318, 23.104], [9.907, 10.487, 19.305], [9.874, 3.061, 19.166], [3.334, 3.338, 20.767], [0.938, 3.318, 23.104], [6.51, 5.066, 24.925], [0.835, 1.529, 19.736], [10.048, 1.591, 21.31], [7.234, 6.628, 19.245], [2.403, 3.318, 24.498], [4.749, 6.795, 19.204], [2.238, 8.574, 20.892], [0.93, 6.82, 23.111], [4.772, 8.573, 21.201], [0.928, 10.321, 23.111], [8.62, 6.797, 20.798], [2.399, 10.321, 24.501], [8.945, 8.57, 24.868], [7.502, 5.03, 21.161], [6.123, 8.524, 19.317], [3.694, 1.57, 24.874], [3.659, 3.316, 22.916], [6.047, 5.046, 19.746], [6.179, 6.821, 23.114], [1.258, 5.067, 24.924], [10.315, 8.571, 23.397], [5.07, 5.067, 23.401], [9.939, 6.77, 19.324], [7.273, 0.044, 19.209], [10.012, 8.606, 21.179], [8.901, 10.321, 22.91], [4.781, 5.069, 21.282], [4.798, 1.586, 21.266], [6.505, 8.569, 24.927], [2.3, 1.54, 21.114], [7.176, 3.342, 19.258], [1.252, 1.573, 24.926], [4.762, 10.363, 19.232], [0.64, 8.554, 19.341], [1.914, 3.221, 19.21], [3.698, 5.069, 24.869], [8.944, 1.565, 24.87], [10.194, 2.944, 16.82], [0.202, 9.037, 14.342], [8.3, 10.277, 13.639], [3.783, 7.019, 13.081], [1.945, 10.374, 19.158], [8.562, 6.418, 16.553], [4.703, 3.342, 19.254], [3.116, 4.424, 16.471], [5.735, 1.158, 14.416], [2.742, 10.192, 13.503], [8.572, 10.05, 17.262], [6.736, 8.679, 17.445], [3.343, 9.248, 16.849]]}, "structure_after_r2SCAN": {"cell_angstrom": [10.5, 10.5, 30.0], "elements": "Si O O Si Si Si Si O O Si Si O Si O O O O O O Si O O Si O O O O Si O Si O Si O O O O O O Si O O O Si O Si O Si Si O Si O Si Si O O Si O O O O O O O Si O Si O O O O O O O O O Hf Hf Hf O O O Hf O Hf O Hf O Hf Hf Hf O O O Hf O O Hf Hf O O Hf Hf O O O Hf O O Hf O O Hf O O O O O Hf Hf O O Hf O O Hf O O Hf Hf O O O O O O O O O O O Hf O O O Pb Cs O Cs O Cs O Cs Cs O Pb O Cs", "tags": "0001100000110101011101100110010111110111010011111000110111100100101010101212122222122221221121121121212111221112112121221122122221112112112111221111111111111", "positions_angstrom": [[0.76, 0.581, 5.766], [4.452, 4.374, 7.932], [8.65, 3.185, 6.655], [4.355, 2.648, 10.891], [9.668, 4.898, 10.335], [4.683, 7.5, 6.465], [5.706, 1.906, 5.858], [0.191, 9.733, 6.472], [2.17, 0.05, 5.113], [8.631, 1.666, 6.066], [6.074, 7.085, 10.366], [4.467, 7.17, 10.154], [9.533, 9.768, 7.615], [8.281, 3.244, 15.303], [4.379, 6.017, 5.852], [0.352, 4.285, 11.256], [1.183, 1.844, 6.691], [1.741, 0.232, 10.917], [9.76, 4.627, 13.544], [8.309, 0.784, 12.284], [5.341, 3.475, 5.594], [5.642, 10.075, 9.181], [6.816, 4.456, 11.718], [3.704, 10.429, 7.368], [3.813, 7.754, 7.821], [4.371, 9.968, 11.456], [9.997, 6.502, 10.151], [9.352, 4.511, 7.259], [2.787, 3.875, 5.955], [0.706, 4.914, 12.76], [4.206, 8.718, 5.475], [8.478, 3.629, 13.771], [10.327, 9.993, 9.029], [7.101, 4.448, 13.318], [8.394, 2.366, 12.747], [6.892, 0.563, 11.38], [7.197, 1.58, 5.315], [6.503, 8.475, 11.066], [3.191, 4.36, 8.975], [6.111, 5.885, 11.438], [8.646, 0.603, 7.308], [3.596, 4.022, 10.484], [1.56, 3.396, 6.902], [2.054, 3.38, 8.448], [3.17, 7.228, 9.206], [1.968, 4.57, 13.603], [0.607, 7.382, 10.939], [3.003, 0.262, 12.023], [1.951, 7.863, 10.085], [7.62, 7.162, 7.614], [9.89, 1.242, 5.073], [4.726, 0.668, 8.398], [5.865, 9.954, 10.807], [3.621, 1.827, 12.074], [8.622, 8.436, 7.611], [0.203, 10.244, 10.603], [7.012, 6.798, 9.084], [4.231, 1.676, 9.581], [5.835, 3.209, 11.323], [9.582, 4.357, 8.855], [0.354, 4.46, 6.623], [10.477, 8.802, 11.344], [4.675, 0.869, 5.138], [4.265, 4.461, 6.307], [9.586, 0.695, 11.256], [3.661, 10.243, 5.743], [2.506, 5.802, 8.905], [8.454, 5.859, 7.03], [0.887, 6.567, 12.325], [5.608, 1.663, 7.475], [8.211, 4.548, 10.934], [6.298, 7.531, 6.727], [1.648, 4.926, 20.589], [5.819, 1.385, 24.626], [6.857, 8.395, 20.511], [4.381, 1.384, 23.1], [5.396, 1.433, 19.437], [9.636, 4.879, 23.096], [5.493, 10.133, 22.813], [8.264, 4.878, 24.564], [2.967, 6.639, 22.621], [9.631, 1.383, 23.097], [-0.033, 4.738, 17.121], [4.378, 8.385, 23.106], [2.965, 10.137, 22.618], [6.966, 10.132, 24.198], [8.225, 3.124, 22.613], [2.718, 6.716, 20.418], [6.969, 6.631, 24.198], [6.969, 3.128, 24.196], [9.805, 8.534, 17.174], [1.323, 6.688, 18.782], [3.007, 8.389, 24.578], [0.149, 4.967, 19.146], [6.827, 1.428, 20.854], [8.219, 6.634, 22.614], [2.748, 10.066, 20.462], [7.952, 10.158, 20.532], [0.567, 8.384, 24.625], [9.385, 4.777, 20.864], [1.716, 6.634, 24.203], [8.008, 3.127, 20.481], [5.502, 3.132, 22.805], [9.272, 10.293, 19.019], [9.267, 2.898, 18.859], [2.692, 3.146, 20.482], [0.252, 3.131, 22.805], [5.824, 4.88, 24.626], [0.194, 1.338, 19.465], [9.373, 1.41, 21.002], [6.594, 6.439, 18.942], [1.718, 3.131, 24.199], [4.104, 6.592, 18.9], [1.573, 8.401, 20.61], [0.245, 6.633, 22.812], [4.108, 8.383, 20.884], [0.243, 10.134, 22.812], [7.964, 6.615, 20.503], [1.714, 10.135, 24.202], [8.259, 8.383, 24.568], [6.845, 4.839, 20.867], [5.469, 8.32, 19.01], [3.009, 1.384, 24.574], [2.974, 3.13, 22.617], [5.412, 4.853, 19.465], [5.494, 6.634, 22.815], [0.572, 4.881, 24.625], [9.63, 8.384, 23.098], [4.385, 4.881, 23.101], [9.308, 6.58, 19.044], [6.642, -0.134, 18.904], [9.347, 8.42, 20.88], [8.215, 10.134, 22.611], [4.119, 4.88, 20.978], [4.122, 1.404, 20.963], [5.819, 8.383, 24.628], [1.631, 1.347, 20.843], [6.546, 3.154, 18.952], [0.566, 1.387, 24.627], [4.133, 10.192, 18.945], [0.007, 8.366, 19.072], [1.287, 3.032, 18.944], [3.013, 4.882, 24.57], [8.259, 1.378, 24.571], [10.006, 2.749, 16.633], [-0.056, 8.868, 14.309], [8.236, 10.35, 13.539], [3.779, 7.064, 13.171], [1.316, 10.198, 18.859], [8.016, 6.215, 16.352], [4.069, 3.153, 18.962], [2.739, 4.902, 16.504], [5.737, 1.367, 14.454], [2.651, 10.164, 13.434], [7.964, 9.872, 16.986], [6.046, 8.501, 17.127], [2.873, 9.579, 16.468]]}, "run_times": ["melt and quench of 2 cells with the learned potential PET-MAD, 64 runs (157 atoms): 2,016 to 4,639 s each on 4 vCPUs (AMD EPYC, Intel Xeon).", "r²SCAN relaxation, 127 runs (157 atoms): 111 to 1,214 s each on 16 vCPUs (AMD EPYC, Intel Xeon).", "HSE06 single point, 4 runs (157 atoms): 427 to 659 s each on 16 vCPUs (AMD EPYC)."]}